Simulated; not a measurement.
{"formula": "BaCuAg", "space_group": "P-6m2", "property": "relaxed structure and formation energy", "method": {"name": "r²SCAN", "program": "dft", "known_error": "On alloys and other crystals with few anions or none in our tests, it missed measured formation enthalpies by 0.05 eV per atom and volumes by 1.5% on average. Its competing phases and elements may have used any of our builds. Put on one zero, their energies agreed within 0.13 meV per atom in nine of ten, but about one magnetic run in fifty ended in another state."}, "notes": ["A learned potential took the relaxation's first steps, and DFT finished it. No distortion of lower symmetry was looked for, except any that an order of spins or orbitals brings, so the crystal may be unstable against one.", "The hull is built from a list of measured and predicted phases of these elements, in the same method. Most of those were relaxed by a learned potential and then loosely by DFT, which in a few left the potential's cell as it was.", "In our tests the cohesive energies of 22 transition metals missed by 0.4 eV per atom on average, and a compound carries its elements' errors in proportion.", "The states at the Fermi level are averaged over about 0.1 eV.", "The formation energy is relative to bcc Ba, fcc Cu and fcc Ag.", "Our list of phases has no other structure of this formula, so none was compared."], "values": {"formation_energy_eV_per_atom": -0.124, "energy_above_hull_meV_per_atom": 54, "cohesive_energy_eV_per_atom": 3.06, "band_gap_eV": 0.0, "states_at_fermi_level_per_eV_per_atom": 0.38, "unenhanced_sommerfeld_coefficient_mJ_per_K2_per_mol_of_atoms": 0.89, "density_g_per_cm3": 6.26, "volume_Å3_per_atom": 27.28, "magnetic_order": "none", "dimensions_of_bonding": 3, "is_polar": false, "nearest_neighbours_Å": {"Cu–Ag": 2.66, "Ba–Cu": 3.47}, "neighbours": {"Ba": "6 Cu at 3.47 Å and 6 Ag at 3.47 Å", "Cu": "3 Ag at 2.66 Å and 6 Ba at 3.47 Å", "Ag": "3 Cu at 2.66 Å and 6 Ba at 3.47 Å"}, "lowest_mixture_of_other_formulas": [{"formula": "BaAg", "space_group": "Pnma", "share_of_atoms": 0.667, "formation_energy_eV_per_atom": -0.267, "structure_is_from": "the Materials Project"}, {"formula": "Cu", "share_of_atoms": 0.333}], "energy_above_that_mixture_meV_per_atom": 54}, "structure": {"cell": {"a": 4.602, "c": 4.463}, "sites": [["Ba", "1a", 0, 0, 0], ["Cu", "1d", "1/3", "2/3", 0.5], ["Ag", "1f", "2/3", "1/3", 0.5]], "relaxed_in": "r²SCAN", "before_relaxation": {"source": "a calculated one from the Alexandria database", "space_group": "P-6m2", "cell": {"a": 4.663, "c": 4.492}, "sites": [["Ba", "1a", 0, 0, 0], ["Cu", "1d", "1/3", "2/3", 0.5], ["Ag", "1f", "2/3", "1/3", 0.5]]}}, "notes_on_the_results": {"notes": ["No lower state came from starting with parallel spins."]}, "run_times": {"relaxation_and_ground_state": ["The learned potential PET-MAD, first guess at the structure, which DFT may not use (3 atoms): 24 s on 4 vCPUs (Intel Xeon).", "r²SCAN single point, 4 runs (3 atoms): from 7 s (5×5×5 k-mesh, spin-polarised) to 8 s (8×8×8 k-mesh, spin-polarised, light settings) on 4 vCPUs (AMD EPYC), summing to 30 s.", "r²SCAN relaxation (3 atoms, 576 k-points, 4 steps): 10 s on 4 vCPUs (AMD EPYC).", "r²SCAN relaxation (3 atoms, 15×15×15 k-mesh, 4 steps): 13 s on 16 vCPUs (AMD EPYC).", "r²SCAN single point with band energies (3 atoms, 9×9×9 k-mesh, bands at 210 k-points): 11 s on 4 vCPUs (AMD EPYC).", "Together these used 8.5 vCPU-minutes."]}}